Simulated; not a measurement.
{"formula": "CsSnCl3", "space_group": "Pm-3m", "property": "relaxed structure and ground state", "method": {"name": "vdW-DF3-opt2", "program": "VASP 6.6.1", "in_general": "The crystal is relaxed with density functional theory in VASP, a plane-wave PAW code, using vdW-DF3-opt2, a nonlocal van der Waals functional, with spin. DFT starts from a learned potential's guess (PET-MAD or PET-OMat) where that lies near the starting structure, and from the starting structure too where the guess goes far. A few collinear magnetic orders are tried wherever a moment survives, and the relaxation keeps the starting symmetry unless such an order lowers it. All this is at 0 K, for perfectly ordered crystals, without zero-point energy, spin–orbit coupling or a Hubbard U. VASP gives the energies, forces and stresses, and our own optimiser moves the atoms and the cell, with the stress corrected for the finite cutoff."}, "values": {"volume_Å3_per_atom": 33.87, "density_g_per_cm3": 3.51, "formation_energy_eV_per_atom": -1.63, "band_gap_eV": 0.75, "least_direct_gap_eV": 0.75, "magnetic_order": "none"}, "structure": {"cell": {"a": 5.533}, "sites": [["Cs", "1a", 0, 0, 0], ["Sn", "1b", 0.5, 0.5, 0.5], ["Cl", "3c", 0, 0.5, 0.5]], "relaxed_in": "vdW-DF3-opt2", "starting_structure": "a calculated one from the Materials Project", "before_relaxation": {"space_group": "Pm-3m", "cell": {"a": 5.565}, "sites": [["Cs", "1a", 0, 0, 0], ["Sn", "1b", 0.5, 0.5, 0.5], ["Cl", "3c", 0, 0.5, 0.5]]}}, "notes_on_the_results": {"notes": ["Relaxed CsSnCl₃: space group Pm-3m, 5 atoms in the primitive cell, 33.87 Å³ per atom, 3.51 g/cm³", "Neighbours: Cs has 12 Cl at 3.91 Å [CsCl₁₂ cuboctahedron]. Sn has 6 Cl at 2.77 Å [SnCl₆ octahedron]. Cl has 2 Sn at 2.77 Å (180° apart) and 4 Cs at 3.91 Å.", "Formation energy: −1.630 eV per atom, from bcc Cs (space group Im-3m), white Sn (space group I4_1/amd; vdW-DF3-opt2 puts this form 13 meV per atom lower than grey Sn) and Cl₂ molecules.", "Magnetism: no moments survive from a start with parallel spins.", "Band gap (vdW-DF3-opt2): 0.75 eV, direct, at R."]}, "run_times": {"this_calculation": ["VASP, vdW-DF3-opt2 single point (5 atoms, 32 k-points, spin-polarised, light settings): 31 s on 16 vCPUs (AMD EPYC).", "The learned potential PET-OMat, finite-difference Hessian to precondition DFT's relaxation, 2 runs (5 atoms): 5 to 7 s each on 4 vCPUs (AMD EPYC).", "VASP, vdW-DF3-opt2 relaxation, 2 runs (5 atoms, 3 steps): 36 s (54 k-points) and 67 s (128 k-points) on 16 vCPUs.", "VASP, vdW-DF3-opt2 single point with band energies (5 atoms, 128 k-points, bands at 50 k-points): 46 s on 16 vCPUs (Intel Xeon).", "Together these used 49 vCPU-minutes."]}}